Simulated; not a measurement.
{"formula": "CsF", "space_group": "Fm-3m", "property": "relaxed structure and ground state", "method": {"name": "r²SCANh", "program": "dft", "in_general": "The crystal is relaxed with density functional theory in a plane-wave PAW code, using r²SCANh, a hybrid of r²SCAN with a tenth of exact exchange, with spin. DFT starts from a learned potential's guess (PET-MAD or PET-OMat) where that lies near the starting structure, and from the starting structure too where the guess goes far. A few collinear magnetic orders are tried wherever a moment survives, and the relaxation keeps the starting symmetry unless such an order lowers it. All this is at 0 K, for perfectly ordered crystals, without zero-point energy, spin–orbit coupling, a Hubbard U or long-range dispersion forces. Here r²SCAN relaxes each crystal first and searches its magnetic orders. r²SCANh then relaxes it again on a coarser k-mesh, and its energy is corrected to the usual mesh by the change that r²SCAN shows between the two. That leaves an error of about 2 meV per atom in an insulator, and up to 20 in a metal. Where both functionals give a crystal no moments and a gap of over 0.15 eV, and r²SCAN shows that the coarser mesh displaces its structure, that is corrected in the same way."}, "values": {"volume_Å3_per_atom": 27.01, "density_g_per_cm3": 4.67, "formation_energy_eV_per_atom": -2.868, "band_gap_eV": 7.06, "least_direct_gap_eV": 7.15, "magnetic_order": "none"}, "structure": {"cell": {"a": 6.001}, "sites": [["Cs", "4a", 0, 0, 0], ["F", "4b", 0.5, 0.5, 0.5]], "relaxed_in": "r²SCANh", "starting_structure": "a measured one from the Crystallography Open Database", "before_relaxation": {"space_group": "Fm-3m", "cell": {"a": 6.008}, "sites": [["Cs", "4a", 0, 0, 0], ["F", "4b", 0.5, 0.5, 0.5]]}}, "measured": ["Measured at an unlisted temperature: a = 6.008 Å (Wyckoff, Crystal Structures, volume 1, 1963; COD 9008621). The relaxed volume is 0.3% smaller."], "notes_on_the_results": {"notes": ["Relaxed CsF: space group Fm-3m, 2 atoms in the primitive cell, 27.01 Å³ per atom, 4.67 g/cm³", "Neighbours: Cs has 6 F at 3.00 Å [CsF₆ octahedron]. F has 6 Cs at 3.00 Å.", "Formation energy: −2.868 eV per atom, from bcc Cs (space group Im-3m) and F₂ molecules.", "Magnetism: no moments.", "r²SCAN had relaxed the crystal to 27.16 Å³ per atom.", "Band gap (r²SCANh): 7.06 eV, indirect, from X to Γ. The least direct gap is 7.15 eV, at X. On this structure r²SCAN's gap is 6.16 eV, and its least direct gap is 6.22 eV."]}, "run_times": {"this_calculation": ["r²SCAN single point, 4 runs (2 atoms): from 1 s (4×4×4 k-mesh) to 11 s (9×9×9 k-mesh) on 4 vCPUs (Intel Xeon), summing to 22 s.", "r²SCAN relaxation (2 atoms, 6×6×6 k-mesh, 2 steps): 10 s on 4 vCPUs (Intel Xeon).", "r²SCANh relaxation (2 atoms, 4×4×4 k-mesh, 3 steps): 14 s on 16 vCPUs (Intel Xeon).", "r²SCAN single point with band energies, 2 runs (2 atoms, 6×6×6 k-mesh): 1 s (bands at 6 k-points) and 3 s (bands at 46 k-points) on 4 vCPUs.", "r²SCANh single point with band energies (2 atoms, 5×5×5 k-mesh, bands at 1 k-point): 5 s on 16 vCPUs (Intel Xeon).", "Together these used 7.5 vCPU-minutes."]}}